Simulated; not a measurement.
{"formula": "Ta2Co2InSb", "space_group": "I-42d", "property": "Bader charges", "method": {"name": "r²SCAN, with Bader's analysis of the density", "program": "our DFT code", "known_error": "In our tests on over 100 crystals, our DFT code's and VASP's mean charges of an element differed by 0.01 e in the median, and by about 0.3 e at most, in perchlorates, where our DFT code's match a calculation with all the electrons."}, "notes": ["A Bader charge is not an oxidation state: in a salt it's usually smaller, and in an alloy it also counts how the atoms share the space.", "Our own script averages the atoms' charges, and gives any maximum of the density on a bond between two like atoms of a non-metal or metalloid to those atoms.", "The values leave out spin–orbit coupling.", "The remaining notes are on the crystal's structure and ground state.", "r²SCAN puts the magnetic metals Cr, Fe and Co too low in energy beside many of their compounds, so one that has been made can seem unstable, most of all where that element is among its competing phases.", "In an intermetallic compound, boride, carbide or silicide of a transition metal, the gap in r²SCAN can be too wide as well as too narrow."], "structure": {"cell": {"a": 5.913, "c": 11.835}, "sites": [["Ta", "8c", 0, 0, 0.2469], ["Co", "8d", 0.2622, 0.25, 0.125], ["In", "4a", 0, 0, 0], ["Sb", "4b", 0, 0, 0.5]], "relaxed_in": "r²SCAN", "starting_structure": "a calculated one from the Open Quantum Materials Database"}, "values": {"mean_charges_e": {"Ta": 1.2, "Co": -1.03, "In": -0.06, "Sb": -0.27}, "mean_basin_volumes_Å3": {"Ta": 16.0, "Co": 15.2, "In": 19.3, "Sb": 21.8}}, "ground_state": {"method": "r²SCAN", "program": "our DFT code", "energy_above_hull_meV_per_atom": 17, "magnetic_order": "none"}, "run_times": {"this_property": ["Our DFT code, r²SCAN single point with Bader charges (12 atoms, 200 k-points): 47 s on 4 vCPUs (AMD EPYC)."]}}